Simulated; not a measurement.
{"formula": "KNaWO2F4", "space_group": "P4/nmm", "property": "relaxed structure and formation energy", "method": {"name": "r²SCAN", "program": "dft", "known_error": "On oxides and halides in our tests, it missed measured formation enthalpies by 0.07 eV per atom and volumes by 1% on average. Its competing phases and elements may have used one too. Put on one zero, their energies agreed within 0.13 meV per atom in nine of ten, but about one magnetic run in fifty ended in another state."}, "notes": ["A learned potential took the relaxation's first steps, and DFT finished it. No distortion of lower symmetry was looked for, except any that an order of spins or orbitals brings, so the crystal may be unstable against one.", "The values with spin–orbit coupling rest on a further run, with no atom moved. All the others leave it out.", "The hull is built from a list of measured and predicted phases of these elements, in the same method. Most of those were relaxed by a learned potential and then loosely by DFT, which in a few left the potential's cell as it was.", "In our tests the cohesive energies of 22 transition metals missed by 0.4 eV per atom on average, and a compound carries its elements' errors in proportion.", "A label such as O1 counts that element's sites, in the structure's order.", "The formation energy is relative to bcc K, bcc Na, bcc W, O₂ molecules and F₂ molecules.", "Our list of phases has no other structure of this formula, so none was compared.", "The gap in r²SCAN is typically 20 to 30% too narrow, by our tests."], "values": {"formation_energy_eV_per_atom": -2.705, "energy_above_hull_meV_per_atom": 148, "cohesive_energy_eV_per_atom": 4.83, "band_gap_eV": 2.71, "gap_is_direct": true, "least_direct_gap_eV": 2.71, "density_g_per_cm3": 3.98, "volume_Å3_per_atom": 16.4, "magnetic_order": "none", "formation_energy_with_spin_orbit_eV_per_atom": -2.699, "band_gap_with_spin_orbit_eV": 2.7, "least_direct_gap_with_spin_orbit_eV": 2.7, "dimensions_of_bonding": 3, "is_polar": false, "nearest_neighbours_Å": {"W–O": 1.76, "W–F": 1.93, "Na–O": 2.25, "K–F": 2.88}, "neighbours": {"K": "8 F at 2.88 Å and 4 O at 2.99 Å [KF₈O₄ cuboctahedron]", "Na": "2 O at 2.25 and 2.44 Å and 4 F at 2.31 Å [NaO₂F₄ octahedron, angles 82 to 98°]", "W": "2 O at 1.76 and 1.85 Å and 4 F at 1.93 Å [WO₂F₄ octahedron]", "O1": "1 W at 1.76 Å and 1 Na at 2.25 Å", "O2": "1 W at 1.85 Å, 1 Na at 2.44 Å and 4 K at 2.99 Å", "F": "1 W at 1.93 Å, 1 Na at 2.31 Å and 2 K at 2.88 Å"}, "shortest_distances_of_other_pairs_Å": {"K–W": 3.6, "K–Na": 3.74}, "lowest_mixture_of_other_formulas": [{"formula": "K2WO2F4", "space_group": "Pbcn", "share_of_atoms": 0.5, "formation_energy_eV_per_atom": -2.869, "structure_is_by_analogy": true}, {"formula": "Na2WO2F4", "space_group": "Pbcn", "share_of_atoms": 0.5, "formation_energy_eV_per_atom": -2.837, "structure_is_from": "the Materials Project"}], "energy_above_that_mixture_meV_per_atom": 148}, "structure": {"origin_choice": 2, "cell": {"a": 5.966, "c": 8.293}, "sites": [["K", "2a", 0.75, 0.25, 0], ["Na", "2c", 0.25, 0.25, 0.2729], ["W", "2c", 0.25, 0.25, 0.7564], ["O", "2c", 0.25, 0.25, 0.5437], ["O", "2c", 0.25, 0.25, 0.9791], ["F", "8j", 0.0216, 0.0216, 0.765]], "relaxed_in": "r²SCAN", "before_relaxation": {"source": "a calculated one from the Materials Project", "space_group": "P4/nmm", "origin_choice": 2, "cell": {"a": 6.17, "c": 8.393}, "sites": [["K", "2a", 0.75, 0.25, 0], ["Na", "2c", 0.25, 0.25, 0.2737], ["W", "2c", 0.25, 0.25, 0.7589], ["O", "2c", 0.25, 0.25, 0.5443], ["O", "2c", 0.25, 0.25, 0.9817], ["F", "8j", 0.0238, 0.0238, 0.7677]]}}, "notes_on_the_results": {"notes": ["Through its 2 O and 4 F, Na shares corners with 6 W. Through its 2 O and 4 F, W shares corners with 6 Na. That count leaves out K.", "The relaxed crystal is itself among the listed phases, one from the Materials Project, and the Materials Project or the COD lists a sample in its space group.", "No moments survive from a start with parallel spins.", "The band gap is direct, at Γ."]}, "run_times": {"relaxation_and_ground_state": ["r²SCAN single point, 3 runs (18 atoms): from 10 s (36 k-points) to 18 s (150 k-points) on 4 vCPUs (AMD EPYC), summing to 46 s.", "r²SCAN relaxation (18 atoms, 36 k-points, 6 steps): 20 s on 4 vCPUs (AMD EPYC).", "r²SCAN single point with band energies (18 atoms, 36 k-points, bands at 64 k-points): 14 s on 16 vCPUs (AMD EPYC).", "r²SCAN single point with band energies (18 atoms, 36 k-points, bands at 6 k-points): 13 s on 4 vCPUs (AMD EPYC).", "r²SCAN+SOC single point with band energies (18 atoms, 36 k-points, bands at 12 k-points): 18 s on 16 vCPUs (AMD EPYC).", "Together these used 14 vCPU-minutes."]}}